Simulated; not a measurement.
{"formula": "CdSbP", "space_group": "C2", "property": "point defect", "of": {"defect": "C on P's site"}, "method": {"name": "r²SCAN+rVV10 supercell at one k-point, searched from several starting structures in PBEsol, corrected for its size, and set against HSE06's band edges", "program": "VASP 6.6.1, with our DFT code for the band edges and the permittivity, and pydefect 0.10.1 for the correction", "known_error": "Twenty-four acceptors' levels were 0.26 eV from measured ones on average, and mostly too deep; formation energies were 0.5 eV off for Schottky and Frenkel pairs, nearly all in halides, and a like calculation of neutral oxygen vacancies was 0.8 eV off."}, "notes": ["Charges from +1 to −1 were calculated, in a supercell of 48 atoms whose images lie 11.5 Å apart. There, at one mean-value k-point, away from Γ, VASP relaxed ten defect structures with PBEsol, and then, with r²SCAN+rVV10, the best at each charge that the defect held. A relaxation stops, often at its first step in the second functional, once it is predicted to gain under 4 meV more in the first or 8 meV in the second, and that gain is counted. One that runs out of steps may have up to 50 meV left. The size correction (after Kumagai and Oba) uses a static permittivity of 19 to 24 by axis.", "Only the nearest neighbours are listed, so longer bonds may be left out."], "caution": "Some of these results are doubtful; see the notes after them.", "values": {"host_band_gap_eV": 0.71, "stable_charges": [0, -1], "transition_levels": [{"charges": "0/-1", "above_valence_band_eV": 0.01, "below_conduction_band_eV": 0.71, "kind": "shallow acceptor"}], "formation_energy_with_fermi_level_at_valence_band_top_eV": {"0": 3.14, "-1": 3.15}, "formation_energy_with_fermi_level_in_mid_gap_eV": 2.79, "growth_for_these_energies": {"favours_the_defect": "most", "chemical_potentials_from_elements_at_0_K_eV": {"C": 0.0, "P": -0.18}, "in_equilibrium_with": ["the phases into which the crystal would decompose, in its place", "elemental C", "elemental Sb", "solid CdP₂ from the Materials Project", "solid CdSb from the Materials Project"]}}, "structure": {"cell": {"a": 4.75, "b": 11.494, "c": 6.212, "beta": 111.72}, "sites": [["Cd", "2a", 0, 0, 0], ["Cd", "2b", 0, 0.3053, 0.5], ["Sb", "4c", 0.0273, 0.6653, 0.7815], ["P", "4c", 0.1934, 0.358, 0.1681]], "relaxed_in": "r²SCAN+rVV10", "starting_structure": "a calculated one from the Alexandria database"}, "ground_state": {"method": "r²SCAN+rVV10", "program": "our DFT code", "energy_above_hull_meV_per_atom": 64, "magnetic_order": "none"}, "repeats": [{"of": "the study of a defect", "report": ["With r²SCAN+rVV10, our DFT code recomputed the charge states that are stable or nearly so, on VASP's structures, with its own PAW files and elemental energies. The conditions of growth, the permittivity and HSE06's shift of the band edges weren't recomputed. Our DFT code's orbitals weren't examined, so VASP's runs decide which states count, and which of them move with a band edge. VASP's values are in brackets. Counting from the valence-band top, it has (0/−1) shallow, under 0.01 eV from the valence-band top by a hydrogen-like model (shallow, under 0.01 eV from the valence-band top by a hydrogen-like model). The defect's formation energy in mid-gap is 2.83 eV (2.79 eV). A shallow level comes from our DFT code's own mass, but the search for a deeper state wasn't repeated.", "VASP finds no donor level, and the states that our DFT code repeated give none. A shallow level is a hydrogen-like estimate from our DFT code's own mass, and the search for a deeper state wasn't repeated."], "run_times": {"this_calculation": ["Our DFT code, r²SCAN+rVV10 single point, 2 runs (48 atoms, 1 k-point): 36 s (charged cell) and 36 s on 4 vCPUs.", "pydefect, finite-size charge corrections: 3 s on 4 vCPUs (AMD EPYC).", "Our DFT code, r²SCAN+rVV10 single point with band energies, 2 runs (6 atoms, 180 k-points): 20 s (bands at 4 k-points) and 20 s (bands at 26 k-points) on 4 vCPUs (Intel Xeon).", "Together these used 7.7 vCPU-minutes."]}}], "notes_on_the_results": {"notes": ["Aligned by the mean electrostatic potential, HSE06's valence-band top lies 0.14 eV below r²SCAN+rVV10's, and its conduction-band bottom 0.12 eV above r²SCAN+rVV10's, whose gap is 0.45 eV with the supercell's settings. These values leave out spin–orbit coupling, which hardly changes the ground state's gap. Unless it is said below, a deep level stays put while those edges move, so its depth changes by that edge's shift.", "The level (0/−1) is shallow: no deeper state of its hole was found by a search that began in PBEsol, and a hydrogen-like model with a calculated band mass of 0.18 free-electron masses binds it by under 0.01 eV.", "At a charge of −1, it has 1 P at 1.81 Å, 1 Sb at 2.20 Å and 2 Cd at 2.31 Å, where P had 1 P at 2.21 Å, 1 Sb at 2.54 Å and 2 Cd at 2.62 to 2.65 Å.", "These energies put the crystal 64 meV per atom above its competing phases of other formulas, so it is taken as level with them, which narrows the chemical potentials' range or fixes them.", "With the Fermi level at the valence-band top, the formation energy is 4.28 eV at a charge of +1. By these runs that charge is never stable, and in a larger cell the defect may not keep it.", "No growth is in equilibrium with so unstable a crystal. Its own atoms' chemical potentials are on average 0.06 eV higher than those that are used, and one element's may be many times that, which would shift the formation energies, but not the levels.", "The remaining notes are on the crystal's structure and ground state.", "In r²SCAN+rVV10, a gap as narrow as this crystal's is often half the real one, or less."]}, "run_times": {"this_property": ["Our DFT code, r²SCAN single point, 2 runs (6 atoms): 9 s (60 k-points) and 45 s (240 k-points) on 4 vCPUs.", "Our DFT code, r²SCAN single point with band energies, 4 runs (6 atoms, 160 k-points): from 8 s (bands at 20 k-points) to 34 s (bands at 244 k-points) on 4 vCPUs (Intel Xeon), summing to 75 s.", "Our DFT code, HSE06 single point with band energies (6 atoms, 108 k-points, bands at 7 k-points): 2.8 min on 16 vCPUs (Intel Xeon).", "Our DFT code, r²SCAN single point with band energies (6 atoms, 180 k-points, bands at 4 k-points): 12 s on 4 vCPUs (Intel Xeon).", "Our DFT code, r²SCAN DFPT Γ-point phonons, permittivity and Born charges with their ground state (6 atoms, 160 k-points, 1,089-point k-mesh for the density and further k-points of its own for the field's response): 6.4 min on 16 vCPUs (Intel Xeon).", "pydefect, finite-size charge corrections, 10 runs: 2 to 3 s each on 4 vCPUs, summing to 21 s.", "Its runs, timed or not, include those on the perfect crystal, and any on an element, but not those behind its hull of competing phases."]}}